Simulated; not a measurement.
{"formula": "Rb2ScNp3O12", "space_group": "C2/m", "property": "magnetic ordering temperature, exchange couplings and magnons", "method": {"name": "r²SCAN+U (U = 1 eV on Np) fit to collinear orders' energies, with a classical Monte Carlo", "program": "The DFT code and UppASD 6.0.2", "known_error": "Our tests had too few crystals with such spins to give its error."}, "notes": ["These values belong to the calculated collinear order, which may well not be the real one, and another order would have others.", "The couplings are from the energies of collinear orders, with the relaxed crystal held. 20 runs were made, in cells of up to 36 atoms. The k-meshes have 18 to 27 points.", "The Curie–Weiss temperature is much rougher than an ordering temperature, and can have the wrong sign where couplings compete.", "With the same couplings, quantum spins S would have mean-field and Curie–Weiss temperatures (S + 1)/S times as large as these classical ones.", "With a U the couplings and magnons may still be too strong. Classical spins order too low, which can hide that in the temperature.", "An element's sites are numbered as they come in the structure.", "The remaining notes are on the crystal's structure and ground state.", "The ground state's moments on neptunium are the spins alone, without the orbital moments that spin–orbit coupling brings. The real moments on neptunium, and their order, may be quite different, or they may vanish.", "With spin–orbit coupling a gap in r²SCAN+U is usually too narrow, so it needn't be nearer the real one than the gap without.", "r²SCAN+U can choose the wrong magnetic order, or give one to a crystal that really has none.", "With a U, an order of the f orbitals can distort a crystal far more than it really does."], "caution": "Some of these results are doubtful; see the notes after them.", "structure": {"cell": {"a": 12.775, "b": 7.831, "c": 7.558, "beta": 121.85}, "sites": [["Rb", "4i", 0.3832, 0, 0.6498], ["Sc", "2a", 0, 0, 0], ["Np", "2c", 0, 0, 0.5], ["Np", "4e", 0.25, 0.25, 0], ["O", "4i", 0.0618, 0, 0.3177], ["O", "4i", 0.3219, 0, 0.0673], ["O", "8j", 0.1242, 0.1878, 0.6742], ["O", "8j", 0.1279, 0.1929, 0.0641]], "relaxed_in": "r²SCAN+U (U = 1 eV on Np)", "starting_structure": "a calculated one from the Alexandria database"}, "values": {"neel_temperature_K": null}, "ground_state": {"method": "r²SCAN+U", "program": "dft", "energy_above_hull_meV_per_atom": 55, "magnetic_order": "antiferromagnetic"}, "notes_on_the_results": {"notes": ["Because of the f moments of Np, none of the figures below is given as a value.", "They are fitted to E = −Σ J e·e over pairs of unit vectors, so a positive J favours parallel spins. There are 9 couplings, out to 7.9 Å, which take in those of longer bonds. Of the couplings, 3 are too small to tell from none, and taken as none. The fit misses the energies by 0.00 meV per spin, where those energies span 5.5 meV per spin. The spins are Np2 1.0 μB, by the orders' net moments. Spin–orbit coupling is left out, and the functional describes the f moments of Np badly, so what follows may be far from the truth.", "The chief couplings in meV, each with the first atom's number of such neighbours and how their spins lie: Np2–Np2 −2.57 (2 at 3.92 Å, opposed), −0.05 (2 at 6.39 Å, opposed), +0.01 (2 at 6.85 Å, opposed), −0.10 (2 at 7.49 Å, parallel), +0.07 (2 at 7.83 Å, parallel), +0.09 (2 at 7.89 Å, parallel).", "All of one atom's couplings add up to: Np2 +5.36 meV. In such a sum each counts as positive where it favours this order. In the model, parallel spins lie 5.2 meV per spin above this order, with the structure held.", "Cooled in UppASD, the model ends in another collinear order, 0.09 meV per spin below this order. That gain is 3.4% of the cooled state's energy. In that state the Np2–Np2 pairs at 6.39 Å that are opposed in this order have a mean cosine of +1.00, and the Np2–Np2 pairs at 7.49 Å that are parallel in this order have a mean cosine of −1.00.", "In a classical Monte Carlo (UppASD) the cooled state orders at 6.3 K, against 21 K in mean field. That state isn't the collinear order that was calculated. In one direction its order has next to no stiffness, since its layers or chains are hardly coupled or since couplings cancel, and a lone layer or chain of such spins never quite orders. So the Monte Carlo's figure is only an estimate: the temperature at which the order spreads across the finite sample that was simulated, or across one of its layers. Whether and where the real crystal orders would depend on its anisotropy and on quantum fluctuations, which are left out. The Curie–Weiss temperature is −20 K for these classical spins.", "The remaining notes are on the crystal's structure and ground state.", "The crystal's relaxation began in space group R-3m with 18 atoms in the primitive cell, and didn't keep that symmetry."]}, "run_times": {"this_property": ["r²SCAN+U single point, 19 runs (spin-polarised): from 35 s to 2.6 min (both of those: 36 atoms, 18 k-points) on 16 vCPUs, summing to 28 min.", "r²SCAN+U single point (18 atoms, 3×3×3 k-mesh, spin-polarised): 96 s on 4 vCPUs (Intel Xeon).", "UppASD, classical Heisenberg Monte Carlo temperature scan with the model's ground state (2 spins and 12 couplings per cell, supercells of some thousands of spins): 46 s on 16 vCPUs (AMD EPYC).", "Together these used 7.8 vCPU-hours."]}}